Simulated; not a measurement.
{"formula": "Ti2TaS6", "space_group": "P-31m", "property": "relaxed structure and formation energy", "method": {"name": "r²SCAN+rVV10", "program": "dft", "known_error": "On layered crystals in our tests, it missed measured formation enthalpies by 0.08 eV per atom and volumes by 1.9% on average. Its competing phases and elements may have used one too. Put on one zero, their energies agreed within 0.13 meV per atom in nine of ten, but about one magnetic run in fifty ended in another state."}, "notes": ["A learned potential took the relaxation's first steps, and DFT finished it. No distortion of lower symmetry was looked for, except any that an order of spins or orbitals brings, so the crystal may be unstable against one.", "The values with spin–orbit coupling rest on a further run, with no atom moved. All the others leave it out.", "The hull is built from a list of measured and predicted phases of these elements, in the same method. Most of those were relaxed by a learned potential and then loosely by DFT, which in a few left the potential's cell as it was.", "In our tests the cohesive energies of 22 transition metals missed by 0.4 eV per atom on average, and a compound carries its elements' errors in proportion.", "The states at the Fermi level are averaged over about 0.1 eV.", "The formation energy is relative to ω-Ti (lower in r²SCAN+rVV10 than its usual form), bcc Ta and orthorhombic S₈."], "structure": {"cell": {"a": 5.878, "c": 5.819}, "sites": [["Ti", "2c", "1/3", "2/3", 0], ["Ta", "1a", 0, 0, 0], ["S", "6k", 0.335, 0, 0.2489]], "relaxed_in": "r²SCAN+rVV10", "before_relaxation": {"source": "a guess, made by putting other elements into another crystal's structure, and relaxing or resizing it with learned potentials", "space_group": "P-31m", "cell": {"a": 5.904, "c": 6.245}, "sites": [["Ti", "2c", "1/3", "2/3", 0], ["Ta", "1a", 0, 0, 0], ["S", "6k", 0.3356, 0, 0.2317]]}}, "values": {"formation_energy_eV_per_atom": -1.421, "energy_above_hull_meV_per_atom": 0, "cohesive_energy_eV_per_atom": 5.49, "band_gap_eV": 0.0, "states_at_fermi_level_per_eV_per_atom": 0.4, "unenhanced_sommerfeld_coefficient_mJ_per_K2_per_mol_of_atoms": 0.95, "density_g_per_cm3": 4.47, "volume_Å3_per_atom": 19.34, "magnetic_order": "none", "formation_energy_with_spin_orbit_eV_per_atom": -1.42, "band_gap_with_spin_orbit_eV": 0.0, "states_at_fermi_level_with_spin_orbit_per_eV_per_atom": 0.4, "dimensions_of_bonding": 2, "is_polar": false, "nearest_neighbours_Å": {"Ti–S": 2.43, "Ta–S": 2.44}, "neighbours": {"Ti": "6 S at 2.43 Å [TiS₆ octahedron]", "Ta": "6 S at 2.44 Å [TaS₆ octahedron]", "S": "2 Ti at 2.43 Å and 1 Ta at 2.44 Å"}, "shortest_distances_of_other_pairs_Å": {"Ti–Ti": 3.39, "Ti–Ta": 3.39}, "lowest_mixture_of_other_formulas": [{"formula": "TiTaS4", "space_group": "C2/m", "share_of_atoms": 0.667, "formation_energy_eV_per_atom": -1.367, "structure_is_by_analogy": true}, {"formula": "TiS2", "space_group": "P-3m1", "share_of_atoms": 0.333, "formation_energy_eV_per_atom": -1.515, "structure_is_from": "the Materials Project"}], "energy_above_that_mixture_meV_per_atom": -4}, "notes_on_the_results": {"notes": ["Through its 6 S, Ti shares edges with 3 Ti and 3 Ta. Through its 6 S, Ta shares edges with 6 Ti.", "The strongest bonds, judged by their lengths, form layers, and the shortest contact between those is S–S at 3.51 Å.", "Another structure of this formula, one from Alexandria in space group C2/m, lies 10 meV per atom above the crystal.", "No lower state came from starting with parallel or opposed spins. The first, coarse run had moments, which died in the relaxation."]}, "run_times": {"relaxation_and_ground_state": ["The learned potential PET-MAD, first guess at the structure, which DFT may not use (9 atoms): 11 s on 4 vCPUs (Intel Xeon).", "r²SCAN+rVV10 single point, 6 runs (9 atoms): from 5 s (4×4×4 k-mesh, spin-polarised) to 12 s (6×6×6 k-mesh, spin-polarised, light settings) on 4 vCPUs (AMD EPYC), summing to 45 s.", "r²SCAN+rVV10 single point, 4 runs (18 atoms, 108 k-points, spin-polarised, light settings): 7 to 14 s each on 16 vCPUs (AMD EPYC), summing to 41 s.", "r²SCAN+rVV10 relaxation, 3 runs (9 atoms): from 10 s (9×9×9 k-mesh, 3 steps) to 21 s (294 k-points, spin-polarised, 7 steps) on 16 vCPUs (AMD EPYC), summing to 45 s.", "r²SCAN+rVV10 single point with band energies (9 atoms, 7×7×7 k-mesh, bands at 164 k-points): 8 s on 16 vCPUs (AMD EPYC).", "r²SCAN+rVV10 single point with density of states (9 atoms, 5×5×5 k-mesh, 10×10×10 k-mesh for the density of states): 6 s on 16 vCPUs (AMD EPYC).", "r²SCAN+rVV10+SOC single point with density of states (9 atoms, 5×5×5 k-mesh, 10×10×10 k-mesh for the density of states): 14 s on 16 vCPUs (AMD EPYC).", "Together these used 34 vCPU-minutes."]}}